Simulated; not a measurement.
{"series": "NiCl2* + Si* → NiCl* + SiCl*, on the clean faces of conductors", "what_changes": "the face", "about": "These values are gathered from the members' own records, and the series may have further members that aren't given here. A pair of members is compared in the methods that have both. The methods disagree on it if two put it in opposite orders, each by more than any stated margin, and it's otherwise too close to tell if one is within that margin. Signs are counted likewise. A percentage is null where the mean size is within the margin. Agreement between methods doesn't show that they're right.", "quantities": [{"quantity": "the reaction's energy, in eV", "methods_and_checks": ["Plane-wave PAW DFT. rev-vdW-DF2 made the structures and vibrations, from starts that learned potentials proposed, and r²SCAN+rVV10, optB88-vdW and RPBE are single points on those structures. optB88-vdW is close kin to rev-vdW-DF2, so their agreement shows little, and RPBE has no dispersion, so it binds large fragments too weakly. A star marks what is adsorbed. Each fragment is alone in its cell on a clean face, where a film that grows is crowded and rough. Energies are electronic, with no zero-point energy unless they say so. Against 9 binding energies of H, O and small molecules on Ru, Rh and Ir, derived from measurements, the mean absolute error was 0.33 eV (29% of the mean size) in rev-vdW-DF2, 0.49 (43%) in r²SCAN+rVV10, 0.33 (29%) in optB88-vdW and 0.29 (25%) in RPBE. In rev-vdW-DF2, all of them were too strong. RPBE's error is mostly that of NH₃ and two alkanes, which it binds too weakly or not at all. In rev-vdW-DF2, 7 differences between them of over 0.2 eV (0.61 on average) were 25% off, and 100% had the right sign. So rev-vdW-DF2 missed our pass mark (0.2 eV and 25%, with differences under 50% off and 85% right in sign). Trends between faces are barely tested. No measured case had a halogen, a precursor or a large ligand, or was on Mo or a compound. In all 26 whole reactions that were checked against tabulated enthalpies (of metal halides, carbonyls and RuO₄), all four methods put the way from the gaseous precursor to the film too far uphill, by a mean 1.6 to 1.9 eV a molecule (47% to 57% of the mean size). Their spread doesn't show this error, and how it's shared among the steps is unknown."], "members": [{"member": "Ni(111)", "rev-vdW-DF2": 0.13, "r²SCAN+rVV10": 0.22, "optB88-vdW": 0.11, "RPBE": -0.27}, {"member": "NiSi(010)", "rev-vdW-DF2": -0.54, "r²SCAN+rVV10": -0.54, "optB88-vdW": -0.62, "RPBE": -0.69}, {"member": "NiSi(111)", "rev-vdW-DF2": -0.37, "r²SCAN+rVV10": -0.35, "optB88-vdW": -0.39, "RPBE": -0.55}, {"member": "NiSi₂(111)", "rev-vdW-DF2": -0.33, "r²SCAN+rVV10": -0.54, "optB88-vdW": -0.22, "RPBE": -0.42}, {"member": "δ-Ni₂Si(100)", "note": "Si* moves an atom of the slab by 0.76 Å, so it doesn't simply lie on the face as that was cut.", "rev-vdW-DF2": 0.03, "r²SCAN+rVV10": 0.01, "optB88-vdW": 0.05, "RPBE": -0.15}], "agreement": {"margin": 0.05, "all methods but RPBE": {"on_each_member's_sign": {"agree": 4, "disagree": 0, "too_close_to_tell": 1}, "on_each_pair's_order": {"agree": 8, "disagree": 1, "too_close_to_tell": 1}}, "all methods": {"on_each_member's_sign": {"agree": 3, "disagree": 1, "too_close_to_tell": 1}, "on_each_pair's_order": {"agree": 7, "disagree": 2, "too_close_to_tell": 1}}, "r²SCAN+rVV10 against rev-vdW-DF2": {"on_each_member's_sign": {"agree": 4, "disagree": 0, "too_close_to_tell": 1}, "on_each_pair's_order": {"agree": 8, "disagree": 0, "too_close_to_tell": 2}, "mean_difference": -0.024, "mean_absolute_difference_as_percent_of_the_mean_size": 24.3, "mean_absolute_difference_in_changes_between_members_as_percent_of_their_mean_size": 36.8}, "optB88-vdW against rev-vdW-DF2": {"on_each_member's_sign": {"agree": 4, "disagree": 0, "too_close_to_tell": 1}, "on_each_pair's_order": {"agree": 9, "disagree": 0, "too_close_to_tell": 1}, "mean_difference": 0.002, "mean_absolute_difference_as_percent_of_the_mean_size": 17.9, "mean_absolute_difference_in_changes_between_members_as_percent_of_their_mean_size": 24.1}, "RPBE against rev-vdW-DF2": {"on_each_member's_sign": {"agree": 3, "disagree": 1, "too_close_to_tell": 1}, "on_each_pair's_order": {"agree": 8, "disagree": 1, "too_close_to_tell": 1}, "mean_difference": -0.2, "mean_absolute_difference_as_percent_of_the_mean_size": 71.4, "mean_absolute_difference_in_changes_between_members_as_percent_of_their_mean_size": 37.4}}}, {"quantity": "the barrier, as the rise from the reactants to the highest of them, the top and the products, in eV", "methods_and_checks": ["Plane-wave PAW DFT. rev-vdW-DF2 made the structures and vibrations, from starts that learned potentials proposed, and r²SCAN+rVV10, optB88-vdW and RPBE are single points on those structures. optB88-vdW is close kin to rev-vdW-DF2, so their agreement shows little, and RPBE has no dispersion, so it binds large fragments too weakly. A star marks what is adsorbed. Each fragment is alone in its cell on a clean face, where a film that grows is crowded and rough. Energies are electronic, with no zero-point energy unless they say so. Against 15 barriers of small molecules on Ru, Rh, Ir and NiAl, derived from measurements (three are those of functionals that match molecular beams, one of them RPBE), the mean absolute error was 0.41 eV (46% of the mean size) in rev-vdW-DF2, 0.50 (55%) in r²SCAN+rVV10, 0.35 (39%) in optB88-vdW and 0.16 (18%) in RPBE. On average rev-vdW-DF2 put the 7 from the gas 0.56 eV (77%) too low, the 5 splittings on the surface 0.29 eV (31%) too low and the 3 recombinations 0.28 eV (22%) too high. In rev-vdW-DF2, 29 differences between them of over 0.2 eV (0.87 on average) were 58% off, and 86% had the right sign. So rev-vdW-DF2 missed our pass mark (0.2 eV and 25%, with differences under 50% off and 85% right in sign). RPBE met it. Trends between faces are barely tested. No measured case had a halogen, a precursor or a large ligand, or was on Mo or a silicide. In all 26 whole reactions that were checked against tabulated enthalpies (of metal halides, carbonyls and RuO₄), all four methods put the way from the gaseous precursor to the film too far uphill, by a mean 1.6 to 1.9 eV a molecule (47% to 57% of the mean size). Their spread doesn't show this error, and how it's shared among the steps is unknown."], "members": [{"member": "Ni(111)", "note": "The minimum just before the top, with the reactants side by side, lies 0.33 eV below them apart, so the barrier from there is that much higher.", "r²SCAN+rVV10": 0.22, "optB88-vdW": 0.2, "RPBE": 0.07}, {"member": "NiSi(010)", "r²SCAN+rVV10": 0.46, "optB88-vdW": 0.25, "RPBE": 0.33}, {"member": "NiSi(111)", "rev-vdW-DF2": 0.55, "r²SCAN+rVV10": 0.68, "optB88-vdW": 0.5, "RPBE": 0.49}, {"member": "NiSi₂(111)", "note": "On the lowest proposed path DFT couldn't converge this step's saddle, so the barrier is only an estimate, which may be too high or too low. The minimum just before the top, with the reactants side by side, lies 0.14 eV below them apart, so the barrier from there is that much higher.", "r²SCAN+rVV10": 0.09, "optB88-vdW": 0.2, "RPBE": 0.18}, {"member": "δ-Ni₂Si(100)", "note": "Si* moves an atom of the slab by 0.76 Å, so it doesn't simply lie on the face as that was cut. ", "rev-vdW-DF2": 0.25, "r²SCAN+rVV10": 0.23, "optB88-vdW": 0.25, "RPBE": 0.32}]}]}